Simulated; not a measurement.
{"material": "KTa₀.₂₅Nb₀.₇₅O₃/CaZrO₃ on SrTiO₃(001)", "family": "junctions of perovskite oxides", "design": {"substrate": "SrTiO3", "face": "001", "first": "KTa0.25Nb0.75O3", "second": "CaZrO3"}, "junction": "KTa₀.₂₅Nb₀.₇₅O₃/CaZrO₃ on SrTiO₃(001)", "structure": "perovskite", "substrate": "SrTiO₃", "face": "(001)", "method": {"program": "dft", "version": "0.2.0 for most permittivities and relaxations of superlattices", "settings": "PAW at 520 eV. Each layer is relaxed in r²SCAN as a strained bulk crystal. Its band edges are those of a dielectric-dependent hybrid, which is PBE0 with its share of exact exchange set once to the inverse of the layer's electronic permittivity in r²SCAN. r²SCAN adds the shifts from a finer k-mesh and from spin–orbit coupling. The potentials at the atoms of an r²SCAN superlattice line up the two layers, whose middles are held while the interfaces relax, and the barriers are the mean of its two interfaces'."}, "check_against_measurements": {"summary": "The barrier for holes was compared with five measured junctions (Schafranek et al., 2011; Treske et al., 2015; Baniecki et al., 2017; Kim et al., 2019; Hoffmann et al., 2026), which are too few for a verdict. Two of the five are photoemission values that their authors think 0.3 and 0.4 eV too small, and two more junctions were left out since laboratories disagree. Its mean error was 0.58 eV in a value, more than the measured values' mean size of 0.34 eV, and 0.43 eV in a change between two junctions, which beats predicting no change (0.73 eV) only through one of the five. Two barriers calculated as 1.1 eV were measured as 0.16 and 0.30 eV, and one calculated as −0.54 eV as 0.15 eV. HSE06, which hadn't been chosen beforehand, did better on the same five, with 0.37 eV in a value and 0.16 eV in a change. The barrier for electrons did worse than predicting no change, with a mean error of 1.2 eV on six junctions, whose values were derived from valence offsets and gaps, or from tunnelling fits that their authors call underestimates (Kim et al., 2017 and 2019; Cho et al., 2021). Alloys and the gaps are unchecked.", "properties": {"barrier for holes": {"bar": "missed, with too few cases, an error in a change of 0.43 eV, against a bar of 0.35 and 0.73 for predicting no change, and an error in a value of 0.58 eV, against a bar of 0.17", "least_change_taken_as_resolved": "0.75 eV"}}, "failed": {"barrier for electrons": "an error in a change of 0.83 eV, against a bar of 0.13 and 0.27 for predicting no change"}}, "warnings": "An alloy is one small ordered cell, the interfaces are undoped, and the atoms don't vibrate. Whether a layer could be grown, or would relax its strain, separate or take another structure, is untested. Each bulk layer keeps a centre of inversion, so a ferroelectric is calculated unpolarised. The superlattice's free planes can polarise. In five junctions with a titanate, barring their moves in the plane changed the r²SCAN line-up by up to 0.05 eV. Relaxed in the DFT code's r²SCAN, eleven alloys' lattice constants lay from 0.1% below to 0.8% above the interpolated ones, so an alloy's strains can be out by that much. Two B cations in equal amounts are in rock-salt order, whose gap may be far from a random alloy's. The layers share an AO plane at one interface and a BO₂ plane at the other, and the barriers are the mean of the two. Those planes leave no charge even where the cations' valences differ, so any electron gas is left out.", "definitions": "The barrier for electrons is the second layer's conduction edge less the first's, and that for holes is the first's valence edge less the second's. Of the four methods, the last is the result, and the only one that the check against measurements speaks of. The substrate only sets the lattice in the plane. Strain is positive under tension, against a lattice that in an alloy is interpolated linearly between calculated ones.", "barriers_from_the_first_layer_into_the_second_eV": {"r²SCAN": {"electrons": 2.618, "holes": -0.139}, "HSE06": {"electrons": 2.771, "holes": -0.087}, "dielectric-dependent hybrid": {"electrons": 2.895, "holes": 0.201}, "that hybrid with spin–orbit coupling": {"electrons": 2.915, "holes": 0.197}}, "calculated_alignment": "straddling (type I)", "layers": [{"material": "KTa₀.₂₅Nb₀.₇₅O₃", "is_an_ordered_model_of_an_alloy": true, "strains_along_the_cell_vectors_in_the_plane_percent": [-2.21, -2.21], "principal_strains_in_the_plane_percent": [-2.21, -2.21], "strain_along_the_growth_percent": 0.89, "mean_bonds_A": {"Ta–O": 1.973, "Nb–O": 1.974}, "mean_B_O_B_angles_degrees": {"in the plane": 180.0, "across the plane": 180.0}, "electronic_permittivity_r2scan": 5.43, "share_of_exact_exchange": 0.184, "orbitals_of_the_edges_r2scan": {"valence": {"O 2p": 0.999}, "conduction": {"Ta 5d": 0.012, "Nb 4d": 0.988}}, "gap_eV": {"r²SCAN": 2.067, "HSE06": 2.957, "dielectric-dependent hybrid": 3.143, "that hybrid with spin–orbit coupling": 3.118}, "structure_before_relaxing_A": {"symbols": ["O", "O", "O", "O", "O", "O", "O", "O", "O", "O", "O", "O", "Ta", "Nb", "Nb", "Nb", "K", "K", "K", "K"], "cell": [[5.524, 0.0, 0.0], [0.0, 5.524, 0.0], [0.0, 0.0, 8.096982]], "positions": [[1.2429, 1.5191, -0.202422], [4.0049, 1.2429, 0.202422], [1.5191, 4.2811, -0.202422], [4.2811, 4.0049, 0.202422], [0.276204, 0.0, 2.024245], [2.485796, 2.762, 2.024245], [1.2429, 1.5191, 4.250913], [4.0049, 1.2429, 3.846069], [1.5191, 4.2811, 4.250913], [4.2811, 4.0049, 3.846069], [-0.276204, 0.0, 6.072736], [3.038204, 2.762, 6.072736], [0.0, 0.0, 0.0], [2.762, 2.762, 0.0], [0.0, 0.0, 4.048491], [2.762, 2.762, 4.048491], [2.762, 0.0, 2.024245], [0.0, 2.762, 2.024245], [2.762, 0.0, 6.072736], [0.0, 2.762, 6.072736]]}, "structure_after_relaxing_A": {"symbols": ["O", "O", "O", "O", "O", "O", "O", "O", "O", "O", "O", "O", "Ta", "Nb", "Nb", "Nb", "K", "K", "K", "K"], "cell": [[5.524, 0.0, 0.0], [0.0, 5.524, 0.0], [-1.6e-05, -1.5e-05, 8.059906]], "positions": [[1.381105, 1.381789, 8.059885], [4.142201, 1.381126, 2.7e-05], [1.381783, 4.142859, 8.059879], [4.142879, 4.142196, 2.1e-05], [4e-05, 1e-06, 2.010601], [2.761947, 2.761992, 2.017287], [1.379913, 1.380607, 4.029972], [4.143381, 1.379917, 4.02993], [1.380603, 4.144068, 4.029976], [4.144071, 4.143378, 4.029933], [5.523944, -1.6e-05, 6.049305], [2.762037, 2.761993, 6.042619], [-0.0, 0.0, -0.0], [2.762, 2.762, -0.0], [-8e-06, -8e-06, 4.029953], [2.761992, 2.761992, 4.029953], [2.762004, -1.4e-05, 2.017676], [-1.6e-05, 2.761997, 2.017677], [2.76198, -1e-06, 6.04223], [0.0, 2.761988, 6.042229]]}}, {"material": "CaZrO₃", "is_an_ordered_model_of_an_alloy": false, "strains_along_the_cell_vectors_in_the_plane_percent": [-2.59, -2.59], "principal_strains_in_the_plane_percent": [-2.59, -2.59], "strain_along_the_growth_percent": 1.8, "mean_bonds_A": {"Zr–O": 2.082}, "mean_B_O_B_angles_degrees": {"in the plane": 143.2, "across the plane": 146.9}, "electronic_permittivity_r2scan": 4.27, "share_of_exact_exchange": 0.234, "orbitals_of_the_edges_r2scan": {"valence": {"O 2p": 0.987, "Zr 4p": 0.01}, "conduction": {"O 2p": 0.037, "Zr 4d": 0.962}}, "gap_eV": {"r²SCAN": 4.546, "HSE06": 5.642, "dielectric-dependent hybrid": 6.239, "that hybrid with spin–orbit coupling": 6.229}, "structure_before_relaxing_A": {"symbols": ["O", "O", "O", "O", "O", "O", "O", "O", "O", "O", "O", "O", "Zr", "Zr", "Zr", "Zr", "Ca", "Ca", "Ca", "Ca"], "cell": [[5.524, 0.0, 0.0], [0.0, 5.524, 0.0], [0.0, 0.0, 8.14738]], "positions": [[1.2429, 1.5191, -0.203685], [4.0049, 1.2429, 0.203685], [1.5191, 4.2811, -0.203685], [4.2811, 4.0049, 0.203685], [0.2762, 0.0, 2.036845], [2.4858, 2.762, 2.036845], [1.2429, 1.5191, 4.277374], [4.0049, 1.2429, 3.870005], [1.5191, 4.2811, 4.277374], [4.2811, 4.0049, 3.870005], [-0.2762, 0.0, 6.110535], [3.0382, 2.762, 6.110535], [0.0, 0.0, 0.0], [2.762, 2.762, 0.0], [0.0, 0.0, 4.07369], [2.762, 2.762, 4.07369], [2.762, 0.0, 2.036845], [0.0, 2.762, 2.036845], [2.762, 0.0, 6.110535], [0.0, 2.762, 6.110535]]}, "structure_after_relaxing_A": {"symbols": ["O", "O", "O", "O", "O", "O", "O", "O", "O", "O", "O", "O", "Zr", "Zr", "Zr", "Zr", "Ca", "Ca", "Ca", "Ca"], "cell": [[5.524, 0.0, 0.0], [0.0, 5.524, 0.0], [0.0, 0.0, 8.164009]], "positions": [[1.05822, 1.699991, 7.699734], [3.82022, 1.062009, 0.464274], [1.70378, 4.461991, 7.699734], [4.46578, 3.824009, 0.464274], [0.56813, 0.210484, 2.041002], [2.19387, 2.972484, 2.041002], [1.05822, 1.699991, 4.546279], [3.82022, 1.062009, 3.61773], [1.70378, 4.461991, 4.546279], [4.46578, 3.824009, 3.61773], [4.95587, -0.210484, 6.123006], [3.33013, 2.551516, 6.123006], [0.0, 0.0, -0.0], [2.762, 2.762, -0.0], [0.0, 0.0, 4.082004], [2.762, 2.762, 4.082004], [2.823277, -0.2643, 2.041002], [-0.061277, 2.4977, 2.041002], [2.700723, 0.2643, 6.123006], [0.061277, 3.0263, 6.123006]]}}], "superlattice": {"thicknesses_A": {"CaZrO₃": 22.5, "KTa₀.₂₅Nb₀.₇₅O₃": 26.2}, "atoms_held": [1, 3, 6, 8, 11, 14, 17, 20, 23, 26, 29, 31, 34, 36, 39, 42, 45, 48, 51, 53, 56, 59, 63, 66, 70, 73, 76, 79, 82, 85, 89, 92, 95, 98, 102, 105, 108, 111, 115, 118], "structure_before_relaxing_A": {"symbols": ["O", "O", "O", "O", "O", "O", "O", "O", "O", "O", "O", "O", "O", "O", "O", "O", "O", "O", "O", "O", "O", "O", "O", "O", "O", "O", "O", "O", "O", "O", "O", "O", "O", "Zr", "Zr", "Zr", "Zr", "Zr", "Zr", "Zr", "Zr", "Zr", "Zr", "Zr", "Ca", "Ca", "Ca", "Ca", "Ca", "Ca", "Ca", "Ca", "Ca", "Ca", "Ca", "O", "O", "O", "O", "O", "O", "O", "O", "O", "O", "O", "O", "O", "O", "O", "O", "O", "O", "O", "O", "O", "O", "O", "O", "O", "O", "O", "O", "O", "O", "O", "O", "O", "O", "O", "O", "O", "O", "O", "Ta", "Ta", "Ta", "Nb", "Nb", "Nb", "Nb", "Nb", "Nb", "Nb", "Nb", "Nb", "Nb", "K", "K", "K", "K", "K", "K", "K", "K", "K", "K", "K", "K", "K"], "cell": [[5.524, 0.0, 0.0], [0.0, 5.524, 0.0], [-5.2e-05, -4.9e-05, 48.645719]], "positions": [[1.058168, 1.699942, 48.181445], [1.05822, 1.699991, 7.699734], [1.05822, 1.699991, 15.863743], [3.82022, 1.062009, 8.628283], [3.82022, 1.062009, 16.792292], [1.703728, 4.461942, 48.181445], [1.70378, 4.461991, 7.699734], [1.70378, 4.461991, 15.863743], [4.46578, 3.824009, 8.628283], [4.46578, 3.824009, 16.792292], [0.56813, 0.210484, 2.041002], [0.56813, 0.210484, 10.205011], [0.56813, 0.210484, 18.36902], [2.19387, 2.972484, 2.041002], [2.19387, 2.972484, 10.205011], [2.19387, 2.972484, 18.36902], [1.05822, 1.699991, 4.546279], [1.05822, 1.699991, 12.710288], [1.05822, 1.699991, 20.874297], [3.82022, 1.062009, 3.61773], [3.82022, 1.062009, 11.781739], [3.82022, 1.062009, 19.945748], [1.70378, 4.461991, 4.546279], [1.70378, 4.461991, 12.710288], [1.70378, 4.461991, 20.874297], [4.46578, 3.824009, 3.61773], [4.46578, 3.824009, 11.781739], [4.46578, 3.824009, 19.945748], [4.95587, 5.313516, 6.123006], [4.95587, 5.313516, 14.287015], [3.33013, 2.551516, 6.123006], [3.33013, 2.551516, 14.287015], [3.33013, 2.551516, 22.451024], [0.0, 0.0, 0.0], [0.0, 0.0, 8.164009], [0.0, 0.0, 16.328018], [2.762, 2.762, 8.164009], [2.762, 2.762, 16.328018], [0.0, 0.0, 4.082004], [0.0, 0.0, 12.246013], [0.0, 0.0, 20.410022], [2.762, 2.762, 4.082004], [2.762, 2.762, 12.246013], [2.762, 2.762, 20.410022], [2.823277, 5.2597, 2.041002], [2.823277, 5.2597, 10.205011], [2.823277, 5.2597, 18.36902], [5.462723, 2.4977, 2.041002], [5.462723, 2.4977, 10.205011], [5.462723, 2.4977, 18.36902], [2.700723, 0.2643, 6.123006], [2.700723, 0.2643, 14.287015], [0.061277, 3.0263, 6.123006], [0.061277, 3.0263, 14.287015], [0.061277, 3.0263, 22.451024], [1.381117, 1.3818, 24.46598], [1.381101, 1.381785, 32.525886], [1.381085, 1.38177, 40.585792], [4.142197, 1.381122, 24.466028], [4.142181, 1.381107, 32.525934], [4.142165, 1.381092, 40.58584], [4.142201, 1.381126, 2.7e-05], [1.381795, 4.14287, 24.465974], [1.381779, 4.142855, 32.52588], [1.381763, 4.14284, 40.585786], [4.142875, 4.142192, 24.466022], [4.142859, 4.142177, 32.525928], [4.142843, 4.142162, 40.585834], [4.142879, 4.142196, 2.1e-05], [3.6e-05, -3e-06, 26.476602], [2e-05, -1.8e-05, 34.536508], [4e-06, -3.3e-05, 42.596414], [2.761943, 2.761988, 26.483288], [2.761927, 2.761973, 34.543194], [2.761911, 2.761958, 42.6031], [1.379909, 1.380603, 28.495973], [1.379893, 1.380588, 36.555879], [1.379877, 1.380573, 44.615785], [4.143377, 1.379913, 28.495931], [4.143361, 1.379898, 36.555837], [4.143345, 1.379883, 44.615743], [1.380599, 4.144064, 28.495977], [1.380583, 4.144049, 36.555883], [1.380567, 4.144034, 44.615789], [4.144067, 4.143374, 28.495934], [4.144051, 4.143359, 36.55584], [4.144035, 4.143344, 44.615746], [5.523956, -5e-06, 22.4554], [5.52394, -2e-05, 30.515306], [5.523924, -3.5e-05, 38.575212], [5.523908, 5.52395, 46.635118], [2.762033, 2.761989, 30.50862], [2.762017, 2.761974, 38.568526], [2.762001, 2.761959, 46.628432], [-4e-06, -4e-06, 24.466001], [-2e-05, -1.9e-05, 32.525907], [-3.6e-05, -3.4e-05, 40.585813], [2.761996, 2.761996, 24.466001], [2.76198, 2.761981, 32.525907], [2.761964, 2.761966, 40.585813], [2.762, 2.762, 0.0], [-1.2e-05, -1.2e-05, 28.495954], [-2.8e-05, -2.7e-05, 36.55586], [-4.4e-05, -4.2e-05, 44.615766], [2.761988, 2.761988, 28.495954], [2.761972, 2.761973, 36.55586], [2.761956, 2.761958, 44.615766], [2.762, -1.8e-05, 26.483677], [2.761984, -3.3e-05, 34.543583], [2.761968, 5.523952, 42.603489], [-2e-05, 2.761993, 26.483678], [-3.6e-05, 2.761978, 34.543584], [5.523948, 2.761963, 42.60349], [2.761992, 1e-05, 22.448325], [2.761976, -5e-06, 30.508231], [2.76196, -2e-05, 38.568137], [2.761944, -3.5e-05, 46.628043], [-4e-06, 2.761984, 30.50823], [-2e-05, 2.761969, 38.568136], [-3.6e-05, 2.761954, 46.628042]]}, "structure_after_relaxing_A": {"symbols": ["O", "O", "O", "O", "O", "O", "O", "O", "O", "O", "O", "O", "O", "O", "O", "O", "O", "O", "O", "O", "O", "O", "O", "O", "O", "O", "O", "O", "O", "O", "O", "O", "O", "Zr", "Zr", "Zr", "Zr", "Zr", "Zr", "Zr", "Zr", "Zr", "Zr", "Zr", "Ca", "Ca", "Ca", "Ca", "Ca", "Ca", "Ca", "Ca", "Ca", "Ca", "Ca", "O", "O", "O", "O", "O", "O", "O", "O", "O", "O", "O", "O", "O", "O", "O", "O", "O", "O", "O", "O", "O", "O", "O", "O", "O", "O", "O", "O", "O", "O", "O", "O", "O", "O", "O", "O", "O", "O", "O", "Ta", "Ta", "Ta", "Nb", "Nb", "Nb", "Nb", "Nb", "Nb", "Nb", "Nb", "Nb", "Nb", "K", "K", "K", "K", "K", "K", "K", "K", "K", "K", "K", "K", "K"], "cell": [[5.524, 0.0, 0.0], [0.0, 5.524, 0.0], [-5.2e-05, -4.9e-05, 48.645719]], "positions": [[1.098309, 1.751224, 48.601056], [1.05822, 1.699991, 7.699734], [1.053949, 1.693452, 15.840501], [3.82022, 1.062009, 8.628283], [3.778274, 1.037435, 16.742066], [1.743665, 4.454374, 48.602454], [1.70378, 4.461991, 7.699734], [1.681031, 4.454491, 15.86588], [4.46578, 3.824009, 8.628283], [4.452694, 3.827371, 16.829865], [0.474299, 0.177786, 2.086812], [0.56813, 0.210484, 10.205011], [0.523067, 0.255724, 18.346462], [2.296504, 2.921297, 2.053304], [2.19387, 2.972484, 10.205011], [2.21033, 2.911031, 18.346154], [1.064802, 1.674152, 4.553665], [1.05822, 1.699991, 12.710288], [0.945602, 1.815044, 20.853331], [3.762092, 0.993426, 3.671486], [3.82022, 1.062009, 11.781739], [3.855587, 1.120765, 19.901376], [1.688557, 4.434186, 4.543038], [1.70378, 4.461991, 12.710288], [1.759235, 4.534305, 20.47796], [4.51496, 3.759418, 3.673779], [4.46578, 3.824009, 11.781739], [4.467562, 3.830333, 20.176331], [4.939689, 5.303671, 6.142414], [4.95587, 5.313516, 14.287015], [3.337342, 2.542403, 6.133843], [3.33013, 2.551516, 14.287015], [3.078089, 2.785473, 22.540058], [0.019748, -0.030203, 0.073007], [0.0, 0.0, 8.164009], [-0.024024, 0.015526, 16.312671], [2.762, 2.762, 8.164009], [2.757369, 2.761527, 16.30992], [-0.032742, -0.004834, 4.127229], [-0.0, 0.0, 12.246013], [0.03884, 0.019657, 20.362825], [2.78228, 2.753318, 4.104862], [2.762, 2.762, 12.246013], [2.690068, 2.740563, 20.363701], [2.769598, 5.278561, 2.014761], [2.823277, 5.2597, 10.205011], [2.776029, 5.269316, 18.369402], [5.502198, 2.529658, 2.019172], [5.462723, 2.4977, 10.205011], [5.429227, 2.541666, 18.440255], [2.685893, 0.262039, 6.113357], [2.700723, 0.2643, 14.287015], [0.067453, 3.021418, 6.117551], [0.061277, 3.0263, 14.287015], [-0.074387, 2.970798, 22.496892], [1.205538, 1.568862, 24.277724], [1.381101, 1.381785, 32.525886], [1.386835, 1.393395, 40.575049], [4.005195, 1.239789, 24.563924], [4.142181, 1.381107, 32.525934], [4.140556, 1.392278, 40.587403], [3.863423, 1.21009, 0.413549], [1.496367, 4.24922, 24.426981], [1.381779, 4.142855, 32.52588], [1.390025, 4.147709, 40.574532], [4.308561, 3.99248, 24.590829], [4.142859, 4.142177, 32.525928], [4.142357, 4.143895, 40.58696], [4.346806, 3.889859, 0.433596], [0.082856, 0.025244, 26.496144], [2e-05, -1.8e-05, 34.536508], [0.021305, 0.011685, 42.57097], [2.720718, 2.736536, 26.504229], [2.761927, 2.761973, 34.543194], [2.745005, 2.776315, 42.612751], [1.399059, 1.375007, 28.542599], [1.379893, 1.380588, 36.555879], [1.390925, 1.399806, 44.640287], [4.165746, 1.387822, 28.501258], [4.143361, 1.379898, 36.555837], [4.148857, 1.408076, 44.57119], [1.388854, 4.138693, 28.528597], [1.380583, 4.144049, 36.555883], [1.377414, 4.149664, 44.641139], [4.14932, 4.152684, 28.480129], [4.144051, 4.143359, 36.55584], [4.132633, 4.171045, 44.573437], [5.377034, -0.173426, 22.549098], [5.521726, -0.004603, 30.522284], [5.523924, -3.5e-05, 38.575212], [5.444255, 5.537513, 46.58249], [2.779608, 2.764738, 30.518454], [2.762017, 2.761974, 38.568526], [2.872735, 2.767095, 46.689351], [-0.006112, 0.062982, 24.480616], [-2e-05, -1.9e-05, 32.525907], [0.00113, 0.005997, 40.612963], [2.791414, 2.818756, 24.469066], [2.76198, 2.761981, 32.525907], [2.760636, 2.768106, 40.544966], [2.70613, 2.749791, 0.00316], [0.019328, -0.006112, 28.512712], [-2.8e-05, -2.7e-05, 36.55586], [0.01371, 0.033556, 44.661822], [2.773907, 2.751866, 28.50432], [2.761972, 2.761973, 36.55586], [2.785417, 2.794989, 44.554515], [2.781997, -0.009899, 26.536512], [2.761984, -3.3e-05, 34.543583], [2.767007, 5.54102, 42.594025], [0.019837, 2.766, 26.537697], [-3.6e-05, 2.761978, 34.543584], [5.530179, 2.7776, 42.594258], [2.746136, 0.097689, 22.471169], [2.770372, -0.002536, 30.519194], [2.76196, -2e-05, 38.568137], [2.768485, 0.046722, 46.574523], [0.006607, 2.760554, 30.519017], [-2e-05, 2.761969, 38.568136], [0.003437, 2.808451, 46.573332]]}}, "run_times": ["r²SCAN relaxation of a strained layer in the DFT code, 4 runs (20 atoms): 26 to 101 s each on 16 vCPUs (AMD EPYC, Intel Xeon).", "r²SCAN bands and permittivity of a strained layer in the DFT code, 2 runs (20 atoms): 78 to 83 s each on 16 vCPUs (Intel Xeon).", "r²SCAN, HSE06, dielectric-dependent hybrid and spin–orbit levels of a strained layer in the DFT code, 2 runs (20 atoms): 105 to 208 s each on 16 vCPUs (AMD EPYC, Intel Xeon).", "r²SCAN relaxation of the superlattice (120 atoms): 224 s on 16 vCPUs (Intel Xeon)."]}